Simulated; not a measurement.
{"formula": "IrSbSe", "space_group": "Pca2_1", "property": "effective masses", "method": {"name": "r²SCAN without spin–orbit coupling or phonons, as the bare bands' conductivity masses, averaged over each edge's carriers at 300 K", "program": "The DFT code and BoltzTraP2 26.3.1", "known_error": "In our tests against HSE06 with spin–orbit coupling, r²SCAN's mean masses were 8% off for the electrons of 12 semiconductors and 13% off for the holes of nine, which were mostly too light."}, "notes": ["A carrier's mass is the harmonic mean over directions.", "The distance to the next band is the least at one k-point, among the states within 0.1 eV of the edge.", "Coordinates of k are in the reciprocal axes of the conventional cell."], "caution": "The crystal's structure or ground state is in some doubt; see the notes after the results.", "structure": {"cell": {"a": 6.232, "b": 6.229, "c": 6.227}, "sites": [["Ir", "4a", 0.0024, 0.2448, 0], ["Sb", "4a", 0.1227, 0.6282, 0.1224], ["Se", "4a", 0.1212, 0.1269, 0.3791]], "relaxed_in": "r²SCAN", "starting_structure": "a calculated one from the Alexandria database"}, "values": {"electron_mass_mₑ": 0.71, "electron_masses_by_direction_mₑ": {"along a": 0.67, "along b": 0.71, "along c": 0.73}, "electron_density_of_states_mass_mₑ": 0.68, "effective_density_of_conduction_states_at_300_K_per_cm3": 1.4e+19, "conduction_bottom_at": "Γ", "distance_to_the_next_conduction_band_eV": 0.45, "hole_mass_mₑ": 0.5, "hole_masses_by_direction_mₑ": {"along b": 0.42, "along a": 0.5, "along c": 0.61}, "hole_density_of_states_mass_mₑ": 1.7, "effective_density_of_valence_states_at_300_K_per_cm3": 5.7e+19, "valence_top_at": "near k = (0.37, 0.34, 0)", "distance_to_the_next_valence_band_eV": 0.08}, "ground_state": {"method": "r²SCAN", "program": "dft", "energy_above_hull_meV_per_atom": 0, "magnetic_order": "none"}, "notes_on_the_results": {"notes": ["The remaining notes are on the crystal's structure and ground state.", "Without spin–orbit coupling, a narrow gap in r²SCAN of a compound of Sb, Te, Hg or Tl can be too wide as well as too narrow."]}, "run_times": {"this_property": ["r²SCAN single point with band energies, 2 runs (12 atoms, 36 k-points): 11 s (bands at 1 k-point) and 29 s (bands at 54 k-points) on 4 vCPUs (AMD EPYC).", "r²SCAN single point with band energies, 5 runs (12 atoms, 36 k-points): from 22 s (bands at 320 k-points) to 32 s (bands at 279 k-points) on 16 vCPUs (AMD EPYC), summing to 2.4 min.", "BoltzTraP2, band interpolation and Boltzmann transport (12 atoms, 8 bands, 803 irreducible k-points): 27 s on 4 vCPUs (AMD EPYC).", "Together these used 43 vCPU-minutes."]}}